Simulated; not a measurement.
{"formula": "CuInHfTe2Se", "space_group": "Cmcm", "property": "effective masses", "method": {"name": "r²SCAN+rVV10 without spin–orbit coupling or phonons, as the bare bands' conductivity masses, averaged over each edge's carriers at 300 K", "program": "The DFT code and BoltzTraP2 26.3.1"}, "notes": ["A carrier's mass is the harmonic mean over directions.", "The distance to the next band is the least at one k-point, among the states within 0.1 eV of the edge.", "Spin–orbit coupling on its heavy atoms can change the masses markedly.", "The remaining notes are on the crystal's structure and ground state.", "The ground state's two gaps alone don't show whether spin–orbit coupling has inverted the bands.", "r²SCAN+rVV10 puts Cu's and Ag's filled d levels too high, so such a compound's gap is typically 0.6 to 1.1 eV too narrow, and can close."], "caution": "Some of these results are doubtful; see the notes after them.", "structure": {"cell": {"a": 3.976, "b": 14.861, "c": 10.218}, "sites": [["Cu", "4c", 0, 0.4693, 0.25], ["In", "4c", 0, 0.7329, 0.25], ["Hf", "4a", 0, 0, 0], ["Te", "8f", 0, 0.363, 0.0514], ["Se", "4c", 0, 0.0638, 0.25]], "relaxed_in": "r²SCAN+rVV10", "starting_structure": "a calculated one from the Open Quantum Materials Database"}, "values": {"electron_mass_mₑ": 0.28, "electron_masses_by_direction_mₑ": {"along a": 0.13, "along c": 0.47, "along b": 0.88}, "electron_density_of_states_mass_mₑ": 0.35, "effective_density_of_conduction_states_at_300_K_per_cm3": 5.3e+18, "conduction_bottom_at": "Γ", "distance_to_the_next_conduction_band_eV": 0.1, "hole_mass_mₑ": 0.21, "hole_masses_by_direction_mₑ": {"along b": 0.14, "along c": 0.23, "along a": 0.34}, "hole_density_of_states_mass_mₑ": 0.21, "effective_density_of_valence_states_at_300_K_per_cm3": 2.4e+18, "valence_top_at": "Γ", "distance_to_the_next_valence_band_eV": 0.03}, "ground_state": {"method": "r²SCAN+rVV10", "program": "dft", "energy_above_hull_meV_per_atom": 87, "magnetic_order": "none"}, "notes_on_the_results": {"notes": ["Spin–orbit coupling may invert these bands, which would make these masses false.", "The gap of these bands, 0.18 eV, is well under HSE06's with spin–orbit coupling, 0.41, so a light band's mass is probably too light."], "on_the_method": {"known_error": "These bands' gap is far from HSE06's, which our tests don't cover, and a light band's mass can then be off by a factor of two or more."}}, "run_times": {"this_property": ["r²SCAN+rVV10 single point with band energies, 6 runs (12 atoms, 96 k-points): from 13 s (bands at 255 k-points) to 40 s (bands at 320 k-points) on 16 vCPUs (AMD EPYC), summing to 2.2 min.", "BoltzTraP2, band interpolation and Boltzmann transport (12 atoms, 6 bands, 659 irreducible k-points): 17 s on 4 vCPUs (AMD EPYC).", "Together these used 37 vCPU-minutes."]}}